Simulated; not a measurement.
{"formula": "Ba2Au6GaGe", "space_group": "Immm", "property": "Mössbauer parameters", "of": {"nucleus": "197Au"}, "method": {"name": "r²SCAN", "program": "dft", "known_error": "Those of linear gold(I) were 11 to 38% too small, and those of square-planar gold(III) up to 1.9 mm/s off, most of all where the measured one is near zero."}, "notes": ["Spin–orbit coupling is left out, which can move the gradients at and beside Au. In our tests it moved some heavy elements' by next to nothing, and Bi's in Bi₂Se₃ by over half.", "Where the asymmetry is near 1, the signs and Vzz's axis say little.", "The line was fitted to shifts from −1.47 to +2.45 mm/s, so one outside that range may be further off."], "values": {"sites": {"Au1": {"isomer_shift_mm_per_s": null, "quadrupole_splitting_mm_per_s": -3.09, "Vzz_1e21_V_per_m2": -29.2, "asymmetry": 0.0, "Vzz_axis": "along c (along its bonds to Ga and Ge)"}, "Au2": {"isomer_shift_mm_per_s": null, "quadrupole_splitting_mm_per_s": -3.2, "Vzz_1e21_V_per_m2": -26.9, "asymmetry": 0.89, "Vzz_axis": "towards a neighbouring Ge"}}}, "structure": {"cell": {"a": 7.004, "b": 7.019, "c": 10.23}, "sites": [["Ba", "4i", 0, 0, 0.2121], ["Au", "4j", 0.5, 0, 0.2494], ["Au", "8n", 0.2977, 0.2962, 0], ["Ga", "2b", 0, 0.5, 0.5], ["Ge", "2d", 0.5, 0, 0.5]], "relaxed_in": "r²SCAN", "starting_structure": "a calculated one from the Alexandria database"}, "ground_state": {"method": "r²SCAN", "program": "dft", "energy_above_hull_meV_per_atom": 85, "magnetic_order": "none"}, "notes_on_the_results": {"notes": ["The parameters are for atoms at rest. Velocities are for the γ ray of 77.3 keV. The splitting has the sign of eQVzz, for the ground level's tabulated quadrupole moment Q of +547 mb (Stone, IAEA, INDC(NDS)-0833, 2021). A site's number counts its element's sites in the structure's order.", "At Au1 the isomer shift comes out as +5.80 mm/s.", "At Au2 the isomer shift comes out as +4.42 mm/s.", "By Löwdin's projections in the DFT code, Au1's d orbitals hold 9.71 electrons, and dxy + dx²−y² − (dxz + dyz)/2 − dz² is +0.10, with z along the axis of Vzz; Au2's d orbitals hold 9.69 electrons, and dxy + dx²−y² − (dxz + dyz)/2 − dz² is +0.11, with z along the axis of Vzz. These counts move charge from anions to cations, so they compare only between sites with like neighbours, and to about 0.03 electron. A positive imbalance makes Vzz more positive, but uneven p orbitals, which aren't counted, often outweigh it.", "The isomer shift is against a source in Pt, from the density at the nucleus by a straight line that is fitted to the measured shifts of 12 sites. It misses those by nearly a fifth of their range, so the shift isn't given as a value."]}, "run_times": {"this_property": ["r²SCAN single point with electric field gradients (10 atoms, 1,536 k-points): 2.1 min on 4 vCPUs (Intel Xeon).", "r²SCAN single point with electric field gradients on a coarser k-mesh as a check (10 atoms, 9×9×9 k-mesh): 57 s on 4 vCPUs (Intel Xeon).", "r²SCAN single point (10 atoms, 7×7×7 k-mesh): 55 s on 4 vCPUs (Intel Xeon).", "Together these used 16 vCPU-minutes."]}}